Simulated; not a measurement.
{"formula": "Na2Zn2O3", "space_group": "P2_1/c", "property": "relaxed structure and formation energy", "method": {"name": "r²SCAN", "program": "dft", "known_error": "On oxides and halides in our tests, it missed measured formation enthalpies by 0.07 eV per atom and volumes by 1% on average. Its competing phases and elements may have used any of our builds. Put on one zero, their energies agreed within 0.13 meV per atom in nine of ten, but about one magnetic run in fifty ended in another state."}, "notes": ["A learned potential took the relaxation's first steps, and DFT finished it. No distortion of lower symmetry was looked for, except any that an order of spins or orbitals brings, so the crystal may be unstable against one.", "The hull is built from a list of measured and predicted phases of these elements, in the same method. Most of those were relaxed by a learned potential and then loosely by DFT, which in a few left the potential's cell as it was.", "A label such as O1 counts that element's sites, in the structure's order.", "The formation energy is relative to bcc Na, hcp Zn and O₂ molecules.", "A real form can lie above another if it is made at high pressure or temperature. DFT can also misrank two forms, as r²SCAN puts rutile above anatase, and hcp Co above bcc.", "The gap of an oxide of Zn, Cd, In or tetravalent Sn in r²SCAN is often half the real one."], "values": {"formation_energy_eV_per_atom": -1.579, "energy_above_hull_meV_per_atom": 6, "cohesive_energy_eV_per_atom": 3.52, "band_gap_eV": 1.57, "gap_is_direct": true, "least_direct_gap_eV": 1.57, "density_g_per_cm3": 4.2, "volume_Å3_per_atom": 12.69, "magnetic_order": "none", "dimensions_of_bonding": 3, "is_polar": false, "nearest_neighbours_Å": {"Zn–O": 1.94, "Na–O": 2.32}, "neighbours": {"Na": "4 O (2 at 2.32, 1 at 2.34 and 1 at 2.61 Å) [NaO₄, all to one side, with angles of 76 to 127°; 1 more O at 3.05 Å]", "Zn": "4 O (2 at 1.94, 1 at 1.99 and 1 at 2.04 Å) [ZnO₄ tetrahedron, angles 91 to 125°]", "O1": "2 Zn at 1.94 Å (180° apart) and 4 Na (2 at 2.32 and 2 at 2.34 Å)", "O2": "3 Zn (1 at 1.94, 1 at 1.99 and 1 at 2.04 Å) and 2 Na at 2.32 and 2.61 Å"}, "shortest_distances_of_other_pairs_Å": {"Zn–Zn": 2.83, "Na–Zn": 2.9, "Na–Na": 2.99}, "lowest_mixture_of_other_formulas": [{"formula": "Na2ZnO2", "space_group": "P2_1/c", "share_of_atoms": 0.714, "formation_energy_eV_per_atom": -1.542, "structure_is_from": "the Materials Project"}, {"formula": "ZnO", "space_group": "P6_3mc", "share_of_atoms": 0.286, "formation_energy_eV_per_atom": -1.636, "structure_is_from": "the Materials Project"}], "energy_above_that_mixture_meV_per_atom": -10}, "measured": ["Measured: volume 12.91 Å³/atom (diffraction)."], "structure": {"cell": {"a": 5.782, "b": 5.88, "c": 5.925, "beta": 118.13}, "sites": [["Na", "4e", 0.1383, 0.1565, 0.4037], ["Zn", "4e", 0.3406, 0.6233, 0.5786], ["O", "2a", 0, 0, 0], ["O", "4e", 0.3586, 0.5886, 0.2453]], "relaxed_in": "r²SCAN", "before_relaxation": {"source": "a calculated one from the Materials Project", "space_group": "P2_1/c", "cell": {"a": 5.785, "b": 5.877, "c": 5.926, "beta": 118.24}, "sites": [["Na", "4e", 0.136, 0.1565, 0.402], ["Zn", "4e", 0.3411, 0.623, 0.579], ["O", "2a", 0, 0, 0], ["O", "4e", 0.3558, 0.5869, 0.2433]]}}, "notes_on_the_results": {"notes": ["Through its 4 O, Na shares edges with 1 Na and 2 Zn, and corners with 6 Na (Na–O–Na 85 to 180°) and 6 Zn. Through its 4 O, Zn shares edges with 2 Na and 1 Zn, and corners with 6 Na and 5 Zn (Zn–O–Zn 113 to 180°).", "The crystal lies 6 meV per atom above another structure of this formula, one from the Materials Project in space group P4_32_12. That structure has a formation energy of −1.585 eV per atom and 12.7 Å³ per atom, and is listed with 28 atoms in its primitive cell. On its own mesh of k-points, that structure's gap is 1.8 eV in r²SCAN. The Materials Project or the COD lists a sample in that space group.", "The relaxed crystal is itself among the listed phases, one from the Materials Project, and the Materials Project or the COD lists a sample in its space group.", "No moments survive from a start with parallel spins.", "The band gap is direct, at Γ."]}, "run_times": {"relaxation_and_ground_state": ["r²SCAN single point, 2 runs (14 atoms): 9 s (252 k-points) and 13 s (60 k-points, spin-polarised) on 4 vCPUs.", "r²SCAN relaxation (14 atoms, 60 k-points, 5 steps): 24 s on 4 vCPUs (Intel Xeon Platinum 8488C).", "r²SCAN single point with band energies, 2 runs (14 atoms, 60 k-points): 9 s (bands at 5 k-points) and 15 s (bands at 92 k-points) on 4 vCPUs (Intel Xeon 6975P-C).", "Together these used 4.7 vCPU-minutes."]}}